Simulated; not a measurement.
{"formula": "BaSbAs", "space_group": "Amm2", "property": "orbital make-up of the electronic states", "method": {"name": "r²SCAN+rVV10, with Löwdin's projections of the states", "program": "our DFT code", "known_error": "In our tests on 61 crystals, our DFT code and VASP agreed within 0.05 eV on a centre and 1 point on a share nine times in ten, but another choice of orbitals often changes a share by 10 to 60% of itself, and typically moves a centre by 0.1 eV, or by 0.3 for an early metal's d and 0.7 for a metal's p."}, "notes": ["Our DFT code projects the states on free atoms' orbitals, made orthogonal by Löwdin's method, and our own script averages over energy, so counts and shares are approximate.", "A shell's centre is the mean energy of the middle 80% of its filled states, over all its element's atoms, and its marks are the means around their 10% and 90% points. Its count includes its share of the bonds, so a formally empty shell has one too.", "Energies are from the Fermi level, and states are counted down to −17 eV. A shell may have gaps between its marks, so its centre is a mean and needn't be a level. Weight in a distant band can pull a mark far out, and the centre too.", "Densities of states are of both spins, and are converged to about 5%, except beside narrow peaks and in dips. Those at the Fermi level are averaged over about 0.1 eV, so beside a steep edge they take in its tail.", "The rest of the states lies in shells that aren't named, such as most elements' outer s, or in no orbital, as between the atoms. Most metals' empty p shells aren't projected on, so their neighbours' counts and shares take in part of that weight.", "The empty d shell of Ba is projected on for the shares, and not for the counts.", "The d shell of Ba is wide enough to take in part of the neighbours' states, so its weight at the Fermi level can be too high.", "These states are calculated without spin–orbit coupling, which would split Ba 5p and Sb 5p."], "caution": "The crystal's structure or ground state is in some doubt; see the notes after the results.", "structure": {"cell": {"a": 4.474, "b": 19.541, "c": 4.405}, "sites": [["Ba", "4d", 0, 0.1479, 0], ["Sb", "2a", 0, 0, 0.4964], ["Sb", "2b", 0.5, 0, 0.068], ["As", "4e", 0.5, 0.2178, 0.5013]], "relaxed_in": "r²SCAN+rVV10", "starting_structure": "a calculated one from the Alexandria database"}, "values": {"filled_shells": {"Ba 5p": {"electrons_per_atom": 6.0, "centre_eV": -13.37, "lower_mark_eV": -13.8, "upper_mark_eV": -12.5}, "Sb 5s": {"electrons_per_atom": 1.8, "centre_eV": -8.68, "lower_mark_eV": -10.6, "upper_mark_eV": -4.6}, "Sb 5p": {"electrons_per_atom": 3.7, "centre_eV": -2.03, "lower_mark_eV": -6.1, "upper_mark_eV": -0.5}, "As 4s": {"electrons_per_atom": 1.8, "centre_eV": -10.44, "lower_mark_eV": -13.4, "upper_mark_eV": -6.1}, "As 4p": {"electrons_per_atom": 4.0, "centre_eV": -2.54, "lower_mark_eV": -6.9, "upper_mark_eV": -0.8}}, "states_at_the_fermi_level_per_eV_per_atom": 0.28, "mean_states_per_eV_per_atom_in_ranges_from_the_fermi_level": {"−1.5 to 0 eV": 0.67, "−0.3 to 0 eV": 0.41, "0 to 0.3 eV": 0.25, "0 to 1.5 eV": 0.26}, "shares_at_the_fermi_level_percent": {"Sb 5p": 36, "As 4p": 31, "Ba 5d": 25, "As 4s": 3, "Sb 5s": 1, "the rest": 4}, "states_at_the_fermi_level_per_eV_per_atom_of_its_element": {"Ba 5d": 0.21, "Sb 5s": 0.006, "Sb 5p": 0.31, "As 4s": 0.028, "As 4p": 0.26}}, "ground_state": {"method": "r²SCAN+rVV10", "program": "our DFT code", "energy_above_hull_meV_per_atom": 9, "magnetic_order": "none"}, "notes_on_the_results": {"notes": ["Within 1.5 eV of the Fermi level the density of states, per eV and atom and averaged over about 0.1 eV, is highest (0.88) at −1.15 eV. Within 1.5 eV of the Fermi level it is lowest (0.19) at +0.45 eV.", "The remaining notes are on the crystal's structure and ground state.", "The crystal lies 9 meV per atom above another structure of this formula, one from Alexandria in space group P2_1/m."]}, "run_times": {"this_property": ["Our DFT code, r²SCAN+rVV10 single point with density of states, 2 runs (6 atoms, 8×8×8 k-mesh, 15×15×15 k-mesh for the density of states): 55 to 60 s each on 16 vCPUs (AMD EPYC).", "Of these, the runs added for the analysis of the shells (methods run: r²SCAN+rVV10) used 16 vCPU-minutes.", "Of these, the runs added for the analysis of the Fermi level (methods run: r²SCAN+rVV10) used 15 vCPU-minutes.", "A calculation may also rest on runs that weren't added for it."]}}